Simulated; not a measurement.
{"formula": "Sm2Te2S", "space_group": "Cmcm", "property": "relaxed structure and formation energy", "method": {"name": "r²SCAN+rVV10", "program": "our DFT code"}, "notes": ["A learned potential took the relaxation's first steps, and DFT finished it. No distortion of lower symmetry was looked for, except any that an order of spins or orbitals brings, so the crystal may be unstable against one.", "The values with spin–orbit coupling rest on a further run, with no atom moved. All the others leave it out. In our tests on six compounds, our DFT code and VASP differed by 0.01 eV per atom on average in the coupling's effect on the formation energy.", "The hull is built from a list of measured and predicted phases of these elements, in the same method. Most of those were relaxed by a learned potential and then loosely by DFT, which in a few left the potential's cell as it was.", "A label such as Sm1 counts that element's sites, in the structure's order.", "The formation energy is relative to rhombohedral Sm, trigonal Te and orthorhombic S₈.", "Our list of phases has no other structure of this formula, so none was compared.", "Sm is calculated as trivalent, with its 4f electrons held in the core, so their moment and levels are left out. Its PAW file is pslibrary's, regenerated with an added f projector that was set by agreement with VASP.", "Holding 4f in the core leaves false steps in formation energy from one lanthanide to the next. The energy above the hull mostly cancels these steps. A frozen 4f shell overstates the lanthanides' contraction. In our r²SCAN tests against measured cells, insulators' volumes were typically 2% too large with Pr or Nd and 1 to 2% too small with Dy to Tm, against 0.5% too large with Y, La or Lu. Sm's empty 4f level may really lie below the conduction band, and narrow the gap.", "Without spin–orbit coupling, a narrow gap in r²SCAN+rVV10 of a compound of Sb, Te, Hg or Tl can be too wide as well as too narrow.", "With spin–orbit coupling a gap in r²SCAN+rVV10 is usually too narrow, so it needn't be nearer the real one than the gap without.", "Its values with spin–orbit coupling are our DFT code's without it, plus the changes that VASP finds in r²SCAN, since our DFT code can't add it with our PAW files that hold 4f electrons in the core."], "caution": "Some of these results are doubtful; see the notes after them.", "structure": {"cell": {"a": 4.275, "b": 14, "c": 9.925}, "sites": [["Sm", "4a", 0, 0, 0], ["Sm", "4c", 0, 0.2768, 0.25], ["Te", "8f", 0, 0.3493, 0.5674], ["S", "4c", 0, 0.908, 0.25]], "relaxed_in": "r²SCAN+rVV10", "before_relaxation": {"source": "a guess, made by putting other elements into another crystal's structure, and relaxing or resizing it with learned potentials", "space_group": "Cmcm", "cell": {"a": 4.326, "b": 14.195, "c": 9.889}, "sites": [["Sm", "4a", 0, 0, 0], ["Sm", "4c", 0, 0.277, 0.25], ["Te", "8f", 0, 0.3481, 0.5681], ["S", "4c", 0, 0.9081, 0.25]]}}, "values": {"formation_energy_eV_per_atom": -1.948, "energy_above_hull_meV_per_atom": 10, "band_gap_eV": 0.25, "gap_is_direct": false, "least_direct_gap_eV": 0.84, "density_g_per_cm3": 6.58, "volume_Å3_per_atom": 29.7, "magnetic_order_without_4f_moments": "none", "formation_energy_with_spin_orbit_eV_per_atom": -1.933, "band_gap_with_spin_orbit_eV": 0.13, "least_direct_gap_with_spin_orbit_eV": 0.78, "dimensions_of_bonding": 3, "is_polar": false, "nearest_neighbours_Å": {"Sm–S": 2.8, "Sm–Te": 3.08}, "neighbours": {"Sm1": "2 S at 2.80 Å (180° apart) and 4 Te at 3.08 Å [SmS₂Te₄ octahedron, angles 83 to 97°]", "Sm2": "2 S at 2.82 Å (99° apart) and 6 Te at 3.31 Å", "Te": "5 Sm (2 at 3.08 and 3 at 3.31 Å)", "S": "4 Sm (2 at 2.80 and 2 at 2.82 Å)"}, "lowest_mixture_of_other_formulas": [{"formula": "Sm2Te3", "space_group": "Pnma", "share_of_atoms": 0.667, "formation_energy_eV_per_atom": -1.72, "structure_is_from": "the Materials Project"}, {"formula": "Sm2S3", "space_group": "Pnma", "share_of_atoms": 0.333, "formation_energy_eV_per_atom": -2.435, "structure_is_from": "the Materials Project"}], "energy_above_that_mixture_meV_per_atom": 10}, "notes_on_the_results": {"notes": ["With a gap as narrow as this crystal's, r²SCAN+rVV10 can put the wrong valley lowest, as it does in Ge.", "Through its 4 Te and 2 S, Sm1 shares edges with 8 Sm, and corners with 6 Sm (Sm–S/Te–Sm 125 to 159°). Through its 6 Te and 2 S, Sm2 shares faces with 2 Sm, edges with 10 Sm, and corners with 4 Sm.", "The relaxed crystal is itself among the listed phases, one built by analogy with a form of Sm₂Se₂S.", "No moments survive from a start with parallel spins.", "The band gap is indirect, from Γ to the zone-boundary point k = (0, 1, 0). The least direct gap lies at a point near k = (0, 0.67, 0). Here k is in the reciprocal axes of the conventional cell.", "In VASP's r²SCAN, the gap with spin–orbit coupling is 0.15 eV, against 0.27 eV without it. Its band edges weren't searched for again with spin–orbit coupling, so its gap with that may be too wide."], "on_the_method": {"known_error": "On compounds with a large volume per atom in our tests, it missed measured formation enthalpies by 0.06 eV per atom and volumes by 1.7% on average. Its competing phases and elements may have used any of our builds. Put on one zero, their energies agreed within 0.13 meV per atom in nine of ten, but about one magnetic run in fifty ended in another state."}}, "run_times": {"relaxation_and_ground_state": ["The learned potential PET-OMat, first guess at the structure, which DFT may not use (10 atoms): 6 s on 4 vCPUs (AMD EPYC).", "Our DFT code, r²SCAN+rVV10 single point, 3 runs (10 atoms): from 12 s (48 k-points, spin-polarised) to 13 s (192 k-points) on 4 vCPUs (Intel Xeon), summing to 37 s.", "Our DFT code, r²SCAN+rVV10 relaxation (10 atoms, 81 k-points, 5 steps): 6 s on 16 vCPUs (AMD EPYC).", "Our DFT code, r²SCAN+rVV10 single point with band energies (10 atoms, 96 k-points, bands at 99 k-points): 11 s on 16 vCPUs (Intel Xeon).", "Our DFT code, r²SCAN+rVV10 single point with band energies (10 atoms, 96 k-points, bands at 15 k-points): 13 s on 4 vCPUs (Intel Xeon)."]}}